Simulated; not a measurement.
{"step": "Al(iPr-amd)(C2H5)* → Al(C2H5)* + iPr-amd*", "abbreviations": {"iPr-amd": "N,N'-diisopropylacetamidinate, C8H17N2"}, "face": "η₂-CuAl(001)", "about": "Part of a network of reactions for the thermal atomic layer deposition of CuAl on itself. The slab was cut from the crystal at rev-vdW-DF2's lattice (a = 12.064, b = 4.085, c = 6.914 Å), and is 11.3 Å thick, with its lowest 70% of atoms held and Al and Cu outermost. That cell is monoclinic, with β = 124.9°. In rev-vdW-DF2 it had the lowest surface energy of 43 endings of 6 low-index faces that aren't polar, each in its smallest cell, at chemical potentials midway between those of the film's equilibria with its two neighbouring solids. In rev-vdW-DF2's tests of this slab with Cl, CO and an adatom, a finer k-mesh than the energies' moved an energy of adsorption by up to 0.02 eV (1.6%), a wider cell (where the site was the same) by 0.01 eV (1.1%), and more held layers by 0.05 eV (3.6%), where the percentages are of those energies' mean size. The film is taken to be this form of the crystal, though it may grow in another, or be amorphous.", "method": "Plane-wave PAW DFT in our DFT code. rev-vdW-DF2 made the structures and vibrations, from starts that learned potentials proposed, and r²SCAN+rVV10, optB88-vdW and RPBE are single points on those structures. optB88-vdW is close kin to rev-vdW-DF2, so their agreement shows little, and RPBE has no dispersion, so it binds large fragments too weakly. A star marks what is adsorbed. Each fragment is alone in its cell on a clean face, where a film that grows is crowded and rough. Energies are electronic, with no zero-point energy unless they say so. The slab is Al72Cu66, with its lowest 96 atoms held, in a cell of 1.48 nm² by 30 Å, with a dipole correction. Its k-mesh is 2×2 shifted for structures and 3×3 shifted for energies, which are extrapolated from a Gaussian smearing of 0.2 eV. Each energy had a search for lower electronic states. rev-vdW-DF2's also tested for a magnet, and the other methods have spin only where it found one. Wavenumbers are with the slab held still, so by the reduced mass the stretch of a bond to one of its atoms is too low, by up to about half where that atom is much the lighter. Reactants and products are each at their lowest found, and apart, from runs that aren't among those timed here. Atoms count as bonded within 1.22 times the sum of their covalent radii plus 0.1 Å, and hollows of different stacking aren't told apart.", "search": "The learned potential PET-MAD began 32 scans, and refined the lowest, which it also tried at 24 other places. Another learned potential climbed from 32 copies of the lowest tops. DFT tried 3 of the lowest paths, and a lower one may exist. Moves between sites and conformers are taken to be faster than the step. One calculator jumped between all these structures, which is the likely cause of any warning on its trajectory's energy.", "known_errors": ["Against 15 barriers of small molecules on Ru, Rh, Ir and NiAl, derived from measurements (three are those of functionals that match molecular beams, one of them RPBE), the mean absolute error was 0.41 eV (46% of the mean size) in rev-vdW-DF2, 0.50 (55%) in r²SCAN+rVV10, 0.35 (39%) in optB88-vdW and 0.16 (18%) in RPBE. On average rev-vdW-DF2 put the 7 from the gas 0.56 eV (77%) too low, the 5 splittings on the surface 0.29 eV (31%) too low and the 3 recombinations 0.28 eV (22%) too high. In rev-vdW-DF2, 29 differences between them of over 0.2 eV (0.87 on average) were 58% off, and 86% had the right sign. So rev-vdW-DF2 missed our pass mark (0.2 eV and 25%, with differences under 50% off and 85% right in sign). RPBE met it. Trends between faces are barely tested. No measured case had a halogen, a precursor or a large ligand, or was on Mo or a silicide.", "In all 26 whole reactions that were checked against tabulated enthalpies (of metal halides, carbonyls and RuO₄), all four methods put the way from the gaseous precursor to the film too far uphill, by a mean 1.6 to 1.9 eV a molecule (47% to 57% of the mean size). Their spread doesn't show this error, and how it's shared among the steps is unknown.", "A random 162 steps were searched again on PET-MAD alone, about three times as hard and from another seed. In rev-vdW-DF2 its top was over 0.1 eV lower (about 14% of a typical barrier) in 24, and that much higher in 11. Only 10 of the lower ones were converged saddles that lead to the products, and those were at most 0.5 eV lower.", "As a test of the program alone, VASP made r²SCAN+rVV10 single points on the same structures for 1099 steps of smaller fragments without spin. Its barriers differed from our DFT code's by a mean 0.004 eV (0.6% of their mean size), and by at most 0.03."], "outcome": "The top is a saddle that was converged on DFT's forces, with a negative curvature along its mode. DFT relaxations from its two sides gave the structures before and after it. Those could stop at 0.05 eV/Å, so either may be a shelf and no true minimum.", "top_above_the_reactants_eV": {"r²SCAN+rVV10": 1.36, "optB88-vdW": 1.27, "RPBE": 0.9}, "reaction_energy_eV": {"rev-vdW-DF2": 0.4, "r²SCAN+rVV10": 0.59, "optB88-vdW": 0.41, "RPBE": -0.3, "range": "0.89 eV, 209% of their mean size (0.19 eV without RPBE)", "signs": "differ, but only by RPBE's"}, "rates": {"about": "By transition-state theory, at kT/h over the highest in free energy of the top and the two sides, with no tunnelling, diffusion or count of equivalent paths. Where two fragments meet, a constant is per site, and is to be multiplied by both coverages. The adsorbate's atoms vibrate harmonically on a rigid slab, with imaginary modes and those under 50 cm⁻¹ raised to that, which understates the entropy of what is loosely bound.", "°C": [200, 300, 400], "forward": {"rev-vdW-DF2_zero_point_change_to_the_top_eV": 0.0, "rev-vdW-DF2_prefactor_over_the_top_at_300_°C_per_s": "3.8e+14", "log10_rate_constant_per_s": {"rev-vdW-DF2": [1.3, 3.7, 5.4], "r²SCAN+rVV10": [0.0, 2.6, 4.4], "optB88-vdW": [0.9, 3.4, 5.1], "RPBE": [4.8, 6.6, 7.8], "range": [4.8, 4.0, 3.4], "range_without_RPBE": [1.3, 1.1, 1.0]}}, "backward": {"rev-vdW-DF2_zero_point_change_to_the_top_eV": -0.01, "rev-vdW-DF2_prefactor_over_the_top_at_300_°C_per_s": "6.8e+11", "log10_rate_constant_per_s": {"rev-vdW-DF2": [2.9, 4.5, 5.6], "r²SCAN+rVV10": [3.7, 5.1, 6.1], "optB88-vdW": [2.7, 4.3, 5.4], "RPBE": [-1.0, 1.3, 2.8], "range": [4.7, 3.8, 3.3], "range_without_RPBE": [1.0, 0.8, 0.7]}}}, "in_rev-vdW-DF2": {"apart": {"Al(iPr-amd)(C2H5)*": "Al to 2 Al and 1 Cu; C to 1 Al; N to 1 Al (×2)", "Al(C2H5)*": "Al to 3 Al and 1 Cu", "iPr-amd*": "N to 1 Al (×2)"}, "along_the_path": {"before": {"eV_against_the_top_on_the_structures_mesh": -0.05, "parting_Al1–N14_Å": 2.17, "bonded": "Al to 2 Al and 1 Cu; N to 1 Al (×2)"}, "top": {"eV_against_the_top_on_the_structures_mesh": 0.0, "parting_Al1–N14_Å": 2.71, "bonded": "Al to 2 Al and 1 Cu; N to 1 Al (×2)"}, "after": {"eV_against_the_top_on_the_structures_mesh": -0.36, "parting_Al1–N14_Å": 4.51, "bonded": "Al to 2 Al and 2 Cu; N to 1 Al (×2)"}}, "at_the_top": {"bonds_to_the_slab_Å": {"Al1–Cu(s)": [2.33], "Al1–Al(s)": [2.57, 3.15], "N14–Al(s)": [2.05], "N25–Al(s)": [1.98]}, "own_bonds_Å": {"Al1–C2": 1.99, "C2–C5": 1.54, "C9–C13": 1.52, "C13–N14": 1.37, "N14–C15": 1.51, "C15–C17": 1.53, "C15–C21": 1.53, "C13–N25": 1.33, "N25–C26": 1.5, "C26–C28": 1.53, "C26–C32": 1.54}, "bader_charge_e": -0.42, "bader_charges_e": {"Al1": 1.34, "C2": -0.65, "C5": 0.03, "C9": 0.01, "C13": 0.95, "N14": -1.33, "C15": 0.31, "C17": -0.0, "C21": 0.01, "N25": -1.34, "C26": 0.29, "C28": 0.01, "C32": 0.01}, "work_function_eV": {"clean": 4.1, "with_it": 3.17}, "d_band_centre_of_the_bonded_atoms_when_clean_eV": -3.42, "largest_move_of_a_slab_atom_Å": 0.46, "wavenumbers_cm-1": "45i 12i 49 53 59 76 90 99 101 126 130 147 151 171 183 197 208 217 223 234 242 253 257 291 327 342 391 421 442 479 496 498 570 586 596 676 770 808 864 891 895 896 905 925 929 935 970 992 999 1004 1087 1108 1116 1123 1150 1152 1161 1211 1279 1291 1300 1341 1345 1350 1353 1361 1362 1365 1369 1396 1413 1419 1423 1427 1429 1433 1441 1443 1445 1452 1454 1469 1490 2723 2885 2914 2919 2926 2928 2939 2954 2966 2970 2971 2986 2988 2992 3001 3004 3006 3009 3009 3018 3025 3171", "structure_Å": "Al1 0.00 0.00 2.04; C2 0.52 -0.02 3.96; H3 -0.12 -0.74 4.50; H4 0.35 0.97 4.43; C5 2.00 -0.42 4.12; H6 2.67 0.30 3.64; H7 2.21 -1.40 3.66; H8 2.30 -0.49 5.18; C9 -3.09 0.58 4.35; H10 -3.62 -0.32 4.66; H11 -3.70 1.44 4.65; H12 -2.15 0.62 4.92; C13 -2.84 0.59 2.85; N14 -2.14 1.64 2.32; C15 -1.96 2.80 3.26; H16 -1.89 2.40 4.27; C17 -0.65 3.58 3.07; H18 -0.53 4.25 3.93; H19 0.22 2.91 3.02; H20 -0.65 4.20 2.16; C21 -3.17 3.73 3.19; H22 -4.11 3.19 3.36; H23 -3.23 4.21 2.20; H24 -3.08 4.53 3.95; N25 -3.28 -0.44 2.12; C26 -3.78 -1.70 2.76; H27 -3.95 -2.35 1.87; C28 -2.72 -2.47 3.56; H29 -1.80 -2.56 2.98; H30 -2.48 -2.01 4.53; H31 -3.10 -3.48 3.76; C32 -5.16 -1.62 3.43; H33 -5.65 -2.60 3.36; H34 -5.13 -1.35 4.49; H35 -5.80 -0.89 2.91; Cu(s) 0.50 0.82 -0.08; Al(s) -0.36 -1.78 0.22; Al(s) -1.69 2.05 0.36; Al(s) -3.65 -0.58 0.19"}}, "notes": ["Whatever has over nine atoms other than H is in a wider cell than the rest. Each energy is taken against its own cell's clean slab."], "run_times": ["a search for a fragment's poses with the learned potential PET-MAD (173 atoms): 2,474 s on 16 vCPUs (AMD EPYC).", "a search for a step's saddles with the learned potential PET-MAD (173 atoms): 4,641 s on 16 vCPUs (AMD EPYC).", "rev-vdW-DF2 search for a saddle and its ends in our DFT code, with the learned potential PET-MAD choosing the steps, 2 runs (173 atoms): 1,659 to 4,090 s each on 16 vCPUs (Intel Xeon).", "rev-vdW-DF2 relaxation of a slab in our DFT code (138 atoms): 83 s on 16 vCPUs (AMD EPYC).", "rev-vdW-DF2 single point on a slab in our DFT code, with a search for lower electronic states, 2 runs (138 atoms): 58 to 892 s each on 16 vCPUs (AMD EPYC, Intel Xeon).", "r²SCAN+rVV10 single point on a slab in our DFT code, with a search for lower electronic states, 2 runs (138 to 173 atoms): 304 to 311 s each on 16 vCPUs (AMD EPYC).", "optB88-vdW single point on a slab in our DFT code, with a search for lower electronic states, 2 runs (138 to 173 atoms): 238 to 257 s each on 16 vCPUs (Intel Xeon).", "RPBE single point on a slab in our DFT code, with a search for lower electronic states, 2 runs (138 to 173 atoms): 166 to 217 s each on 16 vCPUs (Intel Xeon).", "searches for saddles and their ends with a learned potential, and not DFT (173 atoms): 38 s on one shared H100.", "a run of our DFT code that needed more memory (173 atoms): 3,038 s on 16 vCPUs (Intel Xeon).", "rev-vdW-DF2 single point on a slab in our DFT code, with a search for lower electronic states (173 atoms): 966 s on 32 vCPUs (Intel Xeon).", "rev-vdW-DF2 force constants of an adsorbate by finite differences in our DFT code, 6 runs (173 atoms): 1,136 to 4,298 s each on 16 vCPUs (AMD EPYC, Intel Xeon)."]}